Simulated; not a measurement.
{"formula": "Ba7Ru4O15Cl2", "space_group": "R-3m", "property": "magnetic moments under pressure", "method": {"name": "r²SCAN, from cells of slightly less and more volume with the shape and atoms relaxed, at 0 K", "program": "dft", "known_error": "In our tests of r²SCAN on three strongly magnetic metals, the net moment's fall with pressure was within 12% of the measured one in two of them, but three times too small in YFe₂, and in 29 crystals whose d ln m/d ln V was 1 or more, another meta-GGA found no magnetic order in half, and typically differed by a factor of two in the rest."}, "notes": ["The remaining notes are on the crystal's structure and ground state.", "Without a U, r²SCAN can turn an insulating oxide or halide with moments into a metal.", "r²SCAN can give a metal moments that are too large, or that the real one lacks, and can choose the wrong order."], "caution": "The crystal's structure or ground state is in some doubt; see the notes after the results.", "structure": {"cell": {"a": 5.807, "c": 51.894}, "sites": [["Ba", "3a", 0, 0, 0], ["Ba", "6c", 0, 0, 0.0833], ["Ba", "6c", 0, 0, 0.2064], ["Ba", "6c", 0, 0, 0.2866], ["Ru", "6c", 0, 0, 0.3539], ["Ru", "6c", 0, 0, 0.4061], ["O", "9e", 0.5, 0, 0], ["O", "18h", 0.1515, 0.8485, 0.6212], ["O", "18h", 0.1604, 0.8396, 0.4245], ["Cl", "6c", 0, 0, 0.1441]], "relaxed_in": "r²SCAN", "starting_structure": "a measured one from the Crystallography Open Database"}, "values": {"log_moment_slope_with_log_volume": 0.25, "hydrostatic_bulk_modulus_GPa": 69.5}, "ground_state": {"method": "r²SCAN", "program": "dft", "energy_above_hull_meV_per_atom": 0, "magnetic_order": "ferrimagnetic", "kind_of_order_is_decided_in_this_method": false}, "notes_on_the_results": {"notes": ["With 2% less and more volume (steps of 0.02 in ln V), and the shape and atoms relaxed, in the same magnetic order, the pressure changes by +1.49 and −1.29 GPa, which is a bulk modulus of 69.5 GPa. Each 1% of volume changes a by 0.30% and c by 0.39%.", "The integral of the spin density's size, which is 0.34 μB per atom, changes by −0.54% when squeezed and by +0.45% when stretched, so d ln m/d ln V is 0.25. The net moment doesn't change.", "The remaining notes are on the crystal's structure and ground state.", "The magnetic order is undecided, since the lowest states are too close to rank with confidence.", "The Ru ions lie on a symmetry axis and, by a rough count from the net moment, may have their d level partly filled, and no run started from a Jahn–Teller distortion that alternates from ion to ion. So r²SCAN could have missed a gap that needs such a distortion, or an order of the orbitals or charges.", "The ground state leaves out spin–orbit coupling, which is strong on Ru, and can change or remove the moments, and with them the order and any gap."]}, "run_times": {"this_property": ["r²SCAN relaxation in a fixed cell, 7 runs (28 atoms, 196 k-points, spin-polarised): from 45 s (3 steps) to 81 s (7 steps) on 16 vCPUs (AMD EPYC), summing to 6.7 min."]}}